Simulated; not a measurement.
{"fragment": "TaF5", "formula": "TaF5", "face": "ε-TaN(10-11)", "about": "Part of a network of reactions for the thermal atomic layer deposition of TaN on itself. The slab was cut from the crystal at rev-vdW-DF2's lattice (a = 5.210, c = 2.913 Å), and is 9.2 Å thick, with its lowest 58% of atoms held and N outermost. In rev-vdW-DF2 it had the lowest surface energy of 12 endings with the film's own formula, of 4 low-index faces that aren't polar, each in its smallest cell. In rev-vdW-DF2's tests of this slab with Cl, CO and an adatom, a finer k-mesh than the energies' moved an energy of adsorption by up to 0.02 eV (0.7%), a wider cell (where the site was the same) by 0.006 eV (0.3%), and more held layers by 0.03 eV (1.1%), where the percentages are of those energies' mean size. Vibrations are taken on a rigid slab, so by the reduced mass the stretch of a bond to one of its N, other than H's, can be a quarter or more too low. The film is taken to be this form of the crystal, though it may grow in another, or be amorphous.", "method": "Plane-wave PAW DFT. rev-vdW-DF2 made the structures and vibrations, from starts that learned potentials proposed, and r²SCAN+rVV10, optB88-vdW and RPBE are single points on those structures. optB88-vdW is close kin to rev-vdW-DF2, so their agreement shows little, and RPBE has no dispersion, so it binds large fragments too weakly. A star marks what is adsorbed. Each fragment is alone in its cell on a clean face, where a film that grows is crowded and rough. Energies are electronic, with no zero-point energy unless they say so. The slab is Ta48N48, with its lowest 56 atoms held, in a cell of 1.12 nm² by 25 Å, with a dipole correction. Its k-mesh is 2×2 shifted for structures and 3×3 shifted for energies, which are extrapolated from a Gaussian smearing of 0.2 eV. Each energy had a search for lower electronic states. rev-vdW-DF2's also tested for a magnet, and the other methods have spin only where it found one. Free molecules and solids were relaxed in rev-vdW-DF2 too, in cells and meshes of their own, and each method has one cutoff for them and the slab. Atoms count as bonded within 1.22 times the sum of their covalent radii plus 0.1 Å, and hollows of different stacking aren't told apart. Wavenumbers are with the slab held still, so by the reduced mass the stretch of a bond to one of its atoms is too low, by up to about half where that atom is much the lighter.", "search": "The learned potential PET-MAD relaxed 112 starts, which were made by bringing the free molecule down onto the face, and as that could put its centre on the slab, 72 more that were docked. It then tried 96 changes to the lowest. Another learned potential relaxed 144 more starts. DFT relaxed 6 of the proposed structures.", "known_errors": ["Against 9 binding energies of H, O and small molecules on Ru, Rh and Ir, derived from measurements, the mean absolute error was 0.33 eV (29% of the mean size) in rev-vdW-DF2, 0.49 (43%) in r²SCAN+rVV10, 0.33 (29%) in optB88-vdW and 0.29 (25%) in RPBE. In rev-vdW-DF2, all of them were too strong. RPBE's error is mostly that of NH₃ and two alkanes, which it binds too weakly or not at all. In rev-vdW-DF2, 7 differences between them of over 0.2 eV (0.61 on average) were 25% off, and 100% had the right sign. So rev-vdW-DF2 missed our pass mark (0.2 eV and 25%, with differences under 50% off and 85% right in sign). Trends between faces are barely tested. No measured case had a halogen, a precursor or a large ligand, or was on Mo or a compound.", "In all 26 whole reactions that were checked against tabulated enthalpies (of metal halides, carbonyls and RuO₄), all four methods put the way from the gaseous precursor to the film too far uphill, by a mean 1.6 to 1.9 eV a molecule (47% to 57% of the mean size). Their spread doesn't show this error, and how it's shared among the steps is unknown.", "A random 75 early fragments were searched again, about three times as hard and from another seed. In rev-vdW-DF2 that found a state over 0.1 eV lower (3% of a mean formation energy) in 6 of them, by at most 0.8 eV. The larger ones among them had had about 50 to 65 starts on PET-MAD, where later ones have 112."], "first_starts_that_became_something_else_on_PET-MAD": {"TaF4* + F*": 6}, "adsorption_energy_eV": {"reaction": "TaF5(g) → TaF5*", "rev-vdW-DF2": -3.34, "r²SCAN+rVV10": -3.92, "optB88-vdW": -3.49, "RPBE": -2.04, "range": "1.88 eV, 59% of their mean size (0.58 eV without RPBE)", "signs": "agree"}, "formation_energy_eV": {"reaction": "Ta(solid) + 5 HF(g) → TaF5* + 2.5 H2(g)", "rev-vdW-DF2": -8.66, "r²SCAN+rVV10": -9.54, "optB88-vdW": -9.21, "RPBE": -7.3, "range": "2.24 eV, 26% of their mean size (0.88 eV without RPBE)", "signs": "agree"}, "desorption": {"about": "Whole, by detailed balance with an ideal gas, assuming that every collision sticks with no barrier, on 15 sites a nm². It may react sooner. The adsorbate's atoms vibrate harmonically on a rigid slab, with imaginary modes and those under 50 cm⁻¹ raised to that, which understates the entropy of what is loosely bound.", "°C": [200, 300, 400], "rev-vdW-DF2_zero_point_change_on_adsorbing_eV": 0.03, "free_energy_of_adsorption_at_10_Pa_eV": {"rev-vdW-DF2": [-1.91, -1.62, -1.34], "r²SCAN+rVV10": [-2.49, -2.2, -1.92], "optB88-vdW": [-2.06, -1.77, -1.48], "RPBE": [-0.61, -0.32, -0.04]}, "log10_rate_constant_per_s": {"rev-vdW-DF2": [-16.6, -10.6, -6.4], "r²SCAN+rVV10": [-22.8, -15.7, -10.8], "optB88-vdW": [-18.2, -11.9, -7.5], "RPBE": [-2.8, 0.8, 3.3], "range": [20.0, 16.5, 14.1], "range_without_RPBE": [6.2, 5.1, 4.4]}}, "in_rev-vdW-DF2": {"bonded": "Ta to 1 N and 4 Ta; F to 1 Ta (×3)", "bonds_to_the_slab_Å": {"Ta1–N(s)": [2.19], "Ta1–Ta(s)": [2.89, 3.09, 3.4, 3.45], "F3–Ta(s)": [2.05], "F4–Ta(s)": [2.09], "F5–Ta(s)": [2.09]}, "own_bonds_Å": {"Ta1–F2": 1.88, "Ta1–F3": 2.2, "Ta1–F4": 2.12, "Ta1–F5": 2.09, "Ta1–F6": 1.91}, "bader_charge_e": -0.95, "bader_charges_e": {"Ta1": 2.45, "F2": -0.64, "F3": -0.71, "F4": -0.71, "F5": -0.7, "F6": -0.63}, "work_function_eV": {"clean": 4.28, "with_it": 5.41}, "d_band_centre_of_the_bonded_atoms_when_clean_eV": 0.9, "largest_move_of_a_slab_atom_Å": 0.17, "wavenumbers_cm-1": "69 89 98 131 143 163 177 222 240 261 303 345 380 411 449 454 599 626", "poses_and_their_eV_above_it_on_the_structures_mesh": [["Ta to 1 N and 4 Ta; F to 1 Ta (×3)", 0.0], ["Ta to 2 N and 4 Ta; F to 1 Ta (×2); F to 2 Ta", 0.41], ["Ta to 1 N and 2 Ta; F to 2 Ta; F to 1 Ta", 0.49], ["Ta to 1 N and 2 Ta; F to 1 Ta (×2)", 0.69]], "structure_Å": "Ta1 0.00 0.00 1.46; F2 1.68 0.62 2.06; F3 -0.59 2.12 1.48; F4 -2.10 0.21 1.24; F5 -0.76 -1.94 1.53; F6 -0.54 0.05 3.29; Ta(s) 0.80 0.28 -1.30; Ta(s) -2.62 0.21 -0.78; Ta(s) -0.48 -2.33 -0.51; Ta(s) -0.38 2.79 -0.44; N(s) 1.21 -1.24 0.12"}, "doubts": ["Some of these results are doubtful; see the notes after them."], "notes_on_the_results": {"doubts": ["In DFT 1 of its 6 starts didn't stay whole, and the lowest of those became TaF4* + F*, so this minimum may be a high and short-lived one, whose energy is no guide to how strongly the face binds it."]}, "run_times": ["a search for a fragment's poses with the learned potential PET-MAD (102 atoms): 1,020 s on 16 vCPUs (AMD EPYC).", "relaxations with a learned potential, and not DFT (102 atoms): 31 s on one shared H100.", "rev-vdW-DF2 relaxation of a slab, 7 runs (96 to 102 atoms): 72 to 591 s each on 16 vCPUs (AMD EPYC, Intel Xeon).", "rev-vdW-DF2 single point on a slab, with a search for lower electronic states, 3 runs (96 to 102 atoms): 51 to 1,028 s each on 16 vCPUs (AMD EPYC, Intel Xeon).", "r²SCAN+rVV10 single point on a slab, with a search for lower electronic states, 2 runs (96 to 102 atoms): 514 to 686 s each on 16 vCPUs (Intel Xeon).", "optB88-vdW single point on a slab, with a search for lower electronic states, 2 runs (96 to 102 atoms): 78 to 209 s each on 16 vCPUs (AMD EPYC, Intel Xeon).", "RPBE single point on a slab, with a search for lower electronic states, 2 runs (96 to 102 atoms): 153 to 255 s each on 16 vCPUs (Intel Xeon).", "rev-vdW-DF2 force constants of an adsorbate by finite differences in the DFT code (102 atoms): 1,024 s on 16 vCPUs (Intel Xeon)."]}